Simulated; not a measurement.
{"material": "amorphous Si₆₂Al₃₈ oxide", "family": "silicate glasses and oxynitrides", "design": {"base": "Si", "second": "Al", "second_percent": 38, "third": null, "third_percent": 0, "fourth": null, "fourth_percent": 0, "nitrogen": 0}, "nominal_atomic_percent": {"Al": 13.52, "O": 64.41, "Si": 22.06}, "method": "One cell of this glass, which learned potentials quenched from the melt and DFT then relaxed. One cell's values scatter about the glass's. Springs kept the hot anions from pairing. So fast a quench leaves more disorder than a real glass has, and the composition may really crystallise or unmix. VASP then calculated the cells in r²SCAN+rVV10 at one k-point, without spin. A cell counts as relaxed if no force is over 0.15 eV/Å. A learned potential proposes how the ions follow a strain or a field, and directions in which it slides are pinned. That can leave one cell's modulus a fifth too high. The moduli are Voigt's averages, an upper bound. Neighbours are counted within 1.32 times the cation's usual distance to its three nearest anions, and their means are over the cations. The mean bond length averages each kind of bond's median. The formation energy is from the elements' crystals and molecules, whose runs had their own cutoff and k-meshes, with no correction. The electrons' responses are plain r²SCAN's. The spectrum is of independent electrons on a finer mesh, with the empty bands raised by HSE06's shift. Tauc's line is fitted where α is 30,000 to 200,000 per cm, and no gap is given where it ends well below the cells' lowest transitions. The index is at 633 nm, from ε∞ in a finite field, with that spectrum's dispersion.", "check_against_measurements": {"summary": "Against measurements on dense films and bulk glasses of oxides and oxynitrides, this method's mean error, and its root-mean-square error in a change, were: density 1% low and 5% (45 cases); Young's modulus 18% low and 21% (29 cases); index 1% high and 3% (34 cases); dielectric constant κ 3% low and 37% (76 cases); Tauc gap 13% low and 23% (31 cases, and 1 with no value). Over amorphous materials of all sorts, they were 1% high and 2% for 50 bond lengths, and 1% high and 13% for 53 coordination numbers. No formation energy or thermal conductivity was compared.", "properties": {"density": {"bar": "met", "least_change_taken_as_resolved": "12%"}, "Young's modulus": {"bar": "missed, with an error in a change of 21% (23% among films), against a bar of 11% and 64% for predicting no change", "least_change_taken_as_resolved": "26%"}, "refractive index": {"bar": "missed, with an error in a change of 4.1% among films, against a bar of 3.5% and 19% for predicting no change", "least_change_taken_as_resolved": "7%"}, "dielectric constant κ": {"bar": "missed, with an error in a change of 37% (45% among films), against a bar of 15% and 90% for predicting no change", "least_change_taken_as_resolved": "57%"}, "Tauc gap": {"bar": "missed, with an error in a change of 23%, against a bar of 9% and 39% for predicting no change", "least_change_taken_as_resolved": "26%"}, "mean bond length": {"bar": "missed, with an error in a change of 2.7% among films, against a bar of 2% and 22% for predicting no change", "least_change_taken_as_resolved": "4%"}, "mean coordination number": {"bar": "missed, with an error in a change of 13% (15% among films), against a bar of 10% and 69% for predicting no change", "least_change_taken_as_resolved": "17%"}}}, "atoms_in_the_cell": {"Al": 14, "O": 65, "Si": 22}, "density_g_per_cm3": 2.47, "youngs_modulus_gpa": 71.932, "mean_coordination": 4.083, "mean_bond_length_angstrom": 1.679, "formation_energy_ev_per_atom": -2.994, "static_dielectric_constant": 5.6, "refractive_index": 1.528, "tauc_gap_ev": 6.443, "bulk_modulus_gpa": 49.151, "shear_modulus_gpa": 28.634, "electronic_dielectric_constant": 2.306, "hse06_gap_between_levels_at_gamma_ev": 5.906, "failures": [], "structure_from_the_learned_potential": {"cubic_cell_side_angstrom": 11.114, "positions_angstrom": {"Al": [[3.371, 2.435, 5.479], [9.554, 8.868, 7.846], [7.865, 1.39, 8.788], [6.729, 7.312, 7.156], [1.649, 3.724, 3.76], [7.332, 4.97, 1.457], [6.364, 9.934, 9.852], [0.914, 5.209, 1.689], [0.692, 0.724, 4.214], [7.014, 9.289, 2.875], [1.022, 6.851, 3.868], [7.26, 10.442, 6.913], [1.87, 7.201, 0.393], [9.389, 10.992, 10.555]], "O": [[0.428, 7.776, 10.674], [4.886, 10.086, 10.692], [6.467, 6.125, 0.416], [10.816, 3.036, 0.289], [3.788, 5.413, 6.858], [3.343, 5.51, 9.318], [10.577, 10.635, 3.215], [10.997, 8.116, 4.282], [1.603, 3.34, 9.215], [8.285, 3.976, 0.388], [5.713, 6.507, 8.303], [0.61, 5.103, 3.56], [10.586, 10.027, 7.138], [8.89, 7.2, 11.098], [7.393, 3.637, 7.135], [0.844, 5.627, 8.41], [2.073, 6.614, 5.214], [6.384, 10.747, 5.525], [6.536, 1.973, 4.38], [9.817, 4.641, 9.503], [3.101, 4.173, 4.676], [9.102, 0.158, 1.122], [11.097, 1.56, 7.849], [7.502, 6.125, 6.179], [2.164, 0.826, 9.042], [4.925, 2.791, 6.187], [10.542, 0.958, 5.395], [4.19, 0.714, 4.569], [8.221, 6.228, 2.365], [8.747, 1.826, 3.144], [6.299, 1.613, 8.175], [10.066, 8.24, 1.953], [8.53, 9.371, 3.759], [8.398, 3.908, 4.785], [9.907, 7.154, 8.563], [6.864, 3.804, 2.629], [3.698, 8.83, 8.709], [2.256, 10.0, 10.716], [7.096, 8.721, 1.222], [6.296, 8.089, 3.877], [5.882, 10.082, 8.071], [9.049, 2.112, 9.786], [3.892, 9.074, 4.278], [8.629, 0.515, 7.347], [0.056, 1.606, 2.443], [7.937, 8.761, 7.169], [9.57, 9.295, 9.637], [1.618, 5.411, 11.056], [9.711, 5.005, 6.885], [6.896, 8.273, 9.829], [5.206, 3.938, 8.537], [2.357, 2.306, 6.875], [11.069, 0.158, 10.379], [4.537, 6.418, 4.57], [1.832, 2.107, 4.332], [7.721, 11.063, 9.843], [3.564, 10.281, 6.553], [5.246, 8.24, 6.392], [6.161, 10.829, 2.944], [1.658, 3.559, 1.936], [1.812, 10.58, 4.544], [1.639, 6.839, 2.118], [3.406, 7.814, 0.002], [1.87, 1.355, 0.505], [10.459, 5.637, 1.206]], "Si": [[4.985, 7.953, 4.679], [9.703, 0.759, 2.444], [9.459, 6.784, 1.586], [4.571, 5.396, 8.276], [7.084, 7.557, 0.133], [1.534, 2.046, 8.183], [9.452, 3.471, 10.591], [0.835, 2.351, 1.186], [3.346, 5.668, 5.361], [1.535, 0.277, 10.419], [10.307, 0.498, 6.893], [8.215, 4.689, 6.196], [10.36, 5.491, 8.268], [5.885, 0.52, 4.286], [5.891, 2.983, 7.425], [10.083, 7.84, 10.139], [3.612, 9.189, 10.335], [3.315, 10.425, 4.947], [10.029, 9.038, 3.396], [1.866, 4.915, 9.496], [4.518, 9.379, 7.457], [7.641, 2.929, 3.699]]}}, "structure_relaxed_by_dft": {"cubic_cell_side_angstrom": 11.103, "positions_angstrom": {"Al": [[3.364, 2.429, 5.464], [9.549, 8.86, 7.842], [7.871, 1.4, 8.773], [6.739, 7.313, 7.15], [1.651, 3.715, 3.755], [7.296, 4.98, 1.47], [6.356, 9.935, 9.838], [0.912, 5.203, 1.691], [0.691, 0.722, 4.196], [7.015, 9.288, 2.872], [1.023, 6.84, 3.87], [7.246, 10.449, 6.919], [1.874, 7.193, 0.404], [9.373, 10.901, 10.563]], "O": [[0.426, 7.748, 10.669], [4.875, 10.083, 10.673], [6.432, 6.136, 0.432], [10.793, 3.045, 0.287], [3.785, 5.41, 6.864], [3.359, 5.497, 9.328], [10.58, 10.618, 3.212], [10.977, 8.094, 4.281], [1.599, 3.338, 9.206], [8.271, 4.021, 0.399], [5.731, 6.488, 8.289], [0.612, 5.093, 3.565], [10.589, 10.022, 7.146], [8.868, 7.177, 11.09], [7.379, 3.646, 7.107], [0.867, 5.63, 8.387], [2.076, 6.614, 5.214], [6.369, 10.724, 5.524], [6.552, 1.96, 4.393], [9.833, 4.696, 9.526], [3.092, 4.17, 4.68], [9.088, 0.114, 1.131], [11.079, 1.579, 7.832], [7.537, 6.144, 6.171], [2.154, 0.82, 9.023], [4.916, 2.79, 6.165], [10.529, 0.954, 5.377], [4.187, 0.708, 4.568], [8.193, 6.23, 2.382], [8.739, 1.833, 3.122], [6.308, 1.59, 8.131], [10.034, 8.241, 1.949], [8.523, 9.39, 3.765], [8.403, 3.91, 4.767], [9.903, 7.145, 8.543], [6.835, 3.796, 2.628], [3.686, 8.801, 8.702], [2.233, 9.977, 10.697], [7.105, 8.729, 1.218], [6.305, 8.085, 3.873], [5.871, 10.069, 8.065], [9.011, 2.189, 9.745], [3.895, 9.057, 4.275], [8.626, 0.518, 7.331], [0.051, 1.595, 2.434], [7.929, 8.77, 7.172], [9.558, 9.261, 9.64], [1.611, 5.406, 11.05], [9.721, 4.969, 6.881], [6.887, 8.274, 9.813], [5.206, 3.917, 8.526], [2.353, 2.305, 6.858], [11.029, 0.166, 10.346], [4.545, 6.402, 4.57], [1.839, 2.097, 4.315], [7.729, 11.05, 9.82], [3.556, 10.26, 6.549], [5.249, 8.225, 6.387], [6.153, 10.817, 2.941], [1.649, 3.554, 1.933], [1.807, 10.566, 4.536], [1.632, 6.835, 2.126], [3.413, 7.805, 0.02], [1.848, 1.346, 0.492], [10.442, 5.629, 1.227]], "Si": [[4.994, 7.939, 4.676], [9.686, 0.744, 2.443], [9.435, 6.774, 1.596], [4.582, 5.382, 8.277], [7.068, 7.558, 0.132], [1.53, 2.048, 8.17], [9.431, 3.509, 10.582], [0.821, 2.35, 1.178], [3.347, 5.661, 5.365], [1.511, 0.268, 10.395], [10.3, 0.503, 6.882], [8.22, 4.69, 6.18], [10.368, 5.49, 8.253], [5.88, 0.517, 4.286], [5.888, 2.971, 7.401], [10.07, 7.8, 10.132], [3.602, 9.177, 10.327], [3.31, 10.408, 4.943], [10.019, 9.03, 3.398], [1.875, 4.913, 9.489], [4.512, 9.358, 7.453], [7.633, 2.927, 3.691]]}}, "run_times": ["melt and quench on the learned potential PET-MAD-S 1.6, 2 runs (101 atoms): 3,307 to 3,477 s each on 4 vCPUs (Intel Xeon).", "r²SCAN+rVV10 relaxation in VASP, 6 runs (101 to 104 atoms): 193 to 705 s each on 16 vCPUs (AMD EPYC).", "r²SCAN response to a field in VASP, 4 runs (101 to 104 atoms): 672 to 1,822 s each on 16 vCPUs (AMD EPYC, Intel Xeon).", "r²SCAN response to a field in VASP (again, by damped steps, as the Born charges had missed their sum rule), 3 runs (101 to 104 atoms): 1,246 to 2,626 s each on 16 vCPUs (AMD EPYC, Intel Xeon).", "r²SCAN+rVV10 force constants in VASP, 4 runs (101 to 104 atoms): 459 to 952 s each on 16 vCPUs (AMD EPYC).", "r²SCAN+rVV10 elastic constants in VASP, 6 runs (101 to 104 atoms): 688 to 1,533 s each on 16 vCPUs (AMD EPYC).", "HSE06 levels in VASP, 4 runs (101 to 104 atoms): 104 to 144 s each on 16 vCPUs (AMD EPYC, Intel Xeon).", "r²SCAN optical spectrum in VASP, 4 runs (101 to 104 atoms): 333 to 836 s each on 16 vCPUs (AMD EPYC, Intel Xeon).", "melt and quench on the learned potential PET-MAD-S 1.6 (with VASP's single points, to correct its pressure), 4 runs (104 atoms): 5,694 to 7,646 s each on 4 vCPUs (AMD EPYC)."]}